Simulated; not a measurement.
{"material": "WP₂ on InAlP₂(110)", "family": "metallic compounds on III–V and II–VI semiconductors", "design": {"semiconductor": "InAlP2", "face": "(110)", "contact": "WP2"}, "name": "WP₂ on InAlP₂(110)", "semiconductor": "InAlP2", "semiconductor_face": "(110)", "contact": "WP2", "contact_structure": "relaxed from COD 1537273", "contact_space_group": "Cmc2_1", "spin": "none, so any magnetic order is left out", "terminating_element": null, "segregated_element": null, "method": "Periodic cells of alternating semiconductor and contact, each with two interfaces and its own orientation of the contact, which takes the strain. The learned potential PET-MAD chose each cell's endings and arrangement. Our DFT code then relaxed all but the semiconductor's middle in r²SCAN (PAW, 480 eV). A barrier joins r²SCAN's Fermi level to the bulk's HSE06 band edges through the electrostatic potential in that middle, with spin–orbit coupling in the valence edge. It and the interface energy are means of the cell's two interfaces. The interface energy is against the bulk semiconductor and the strained contact, whose strain energy is the learned potential's, at the chemical potentials given, which are in the middle of any range that is left free, and against the pure element for any added atoms. That with no reservoir has each cell at the potentials that favour it least, of those that the two crystals allow with the difference between the two mixed elements held as given. A relaxation has settled once its forces are under 0.12 eV/Å and the next step promises under 0.03 eV, or once they are under 0.35 eV/Å and two steps have gained under 0.03 eV.", "check_against_measurements": {"summary": "This method failed its comparison with measurements on such contacts. Against 47 published barriers of cleanly laid contacts on III–V crystals, nearly all pure metals and two on an antimony-covered face, it was 0.30 eV off (root mean square), and 0.19 eV too low on average. The difference between two contacts on one crystal was 0.22 eV off, which is worse than the 0.17 eV of predicting none, though the difference between two semiconductors under one metal did beat that. These compounds, the ordered alloys and interface energies are unchecked. So these values are this method's, and aren't known to be a real contact's.", "properties": {}}, "notes": ["with one cell, the barrier is that of the arrangement found, and another search could give a different one", "every interface is clean and at 0 K; the search lets the outer 3 to 4 Å of each crystal mix, which for a reactive metal can take up most or all of the contact, as that may be only 11 Å thick", "the search is short and can miss the lowest arrangement, and the barriers have no image lowering or band bending", "the k-mesh is shifted to leave out the zone's centre, so states at a band's very edge aren't sampled; a negative barrier means that the Fermi level lies in the band, and its size is rough", "VASP supplied the band edges' small steps from the k-mesh to the true extrema, and the spin–orbit shift", "the two mixed elements' chemical potentials differ as the energies of formation of InP and AlP do, or as nearly as the contact allows", "InAlP₂ is an ordered crystal, which stands for the alloy with equal parts"], "electron_barrier_eV": 1.2, "hole_barrier_eV": 1.03, "hse06_band_gap_eV": 2.23, "interface_energy_J_per_m2": 1.27, "interface_energy_with_no_reservoir_J_per_m2": 1.29, "values_are": "means over the cells", "cells_without_a_result": 0, "barrier_standard_error_eV": 0.19, "barrier_standard_error_is": "from the difference between a cell's two interfaces", "chemical_potentials_against_the_elements_eV": {"In": -0.42, "Al": -1.16, "P": -0.3, "W": -0.61}, "cells": [{"contact_face": "(001)", "contact_strains_percent": [1.9, 0.8], "area_angstrom2": 91.3, "formula": "Al32In28P121W30", "electron_barrier_eV": 1.2, "hole_barrier_eV": 1.03, "interface_energy_J_per_m2": 1.27, "rough_electron_barriers_at_the_semiconductors_upper_and_lower_faces_from_the_field_in_its_middle_eV": [1.01, 1.39], "k_mesh": [4, 4, 1], "largest_force_eV_per_angstrom": 0.236, "relaxation_settled": true, "thickest_mixed_layer_angstrom": 0.0, "contact_atoms": 90, "contact_atoms_over_3.6_angstrom_from_the_semiconductors": 60, "structure_from_the_learned_potential": {"lattice_angstrom": [[8.024, 5.692, 0.0], [-8.024, 5.692, 0.0], [-1.626, 2.821, 44.959]], "species": ["P", "P", "P", "P", "P", "P", "P", "P", "P", "P", "W", "W", "W", "W", "W", "P", "P", "P", "P", "P", "P", "Al", "Al", "P", "P", "P", "Al", "Al", "In", "In", "In", "In", "P", "P", "P", "P", "P", "P", "P", "P", "Al", "Al", "Al", "Al", "In", "In", "In", "In", "P", "P", "P", "P", "Al", "P", "Al", "P", "Al", "P", "Al", "P", "In", "In", "In", "In", "P", "P", "P", "P", "Al", "P", "Al", "P", "Al", "P", "Al", "P", "In", "In", "In", "In", "P", "P", "P", "P", "Al", "P", "Al", "P", "Al", "P", "Al", "P", "In", "In", "In", "In", "P", "P", "P", "P", "Al", "P", "Al", "P", "Al", "P", "Al", "P", "P", "P", "P", "P", "In", "In", "In", "In", "Al", "Al", "Al", "Al", "P", "P", "P", "P", "P", "P", "P", "P", "In", "In", "In", "In", "Al", "Al", "Al", "Al", "P", "P", "P", "P", "P", "P", "P", "P", "P", "P", "W", "W", "W", "W", "W", "P", "P", "P", "P", "P", "P", "P", "P", "P", "P", "W", "W", "W", "W", "W", "P", "P", "P", "P", "P", "P", "P", "P", "P", "P", "W", "W", "W", "W", "W", "P", "P", "P", "P", "P", "P", "P", "P", "P", "P", "W", "W", "W", "W", "W", "P", "P", "P", "P", "P", "P", "P", "P", "P", "P", "W", "W", "W", "W", "W"], "cartesian_positions_angstrom": [[2.862, 8.67, -17.945], [1.176, 2.979, -17.943], [-0.401, 8.681, -17.859], [-3.586, 8.681, -17.861], [-1.994, 2.952, -17.823], [2.82, 5.624, -16.961], [-6.807, 5.624, -16.962], [6.03, 5.568, -16.917], [-3.683, 5.645, -16.888], [-0.304, 5.646, -16.887], [1.309, 7.477, -16.537], [-5.294, 7.477, -16.539], [-1.994, 7.48, -16.434], [-0.396, 1.788, -16.396], [4.434, 7.482, -16.397], [1.55, 9.662, -15.517], [2.486, 3.969, -15.519], [0.198, 4.003, -15.432], [-4.186, 4.002, -15.432], [-1.995, 9.719, -15.371], [6.029, 7.245, -14.403], [-0.076, 11.093, -14.28], [4.103, 5.401, -14.278], [1.994, 6.904, -14.185], [-5.989, 6.907, -14.188], [-1.997, 6.846, -14.048], [0.008, 5.631, -13.707], [-4.0, 5.631, -13.707], [-1.997, 2.841, -12.166], [1.943, 8.505, -12.166], [2.087, 2.813, -12.166], [-1.996, 8.509, -12.087], [4.062, 4.419, -12.075], [-0.03, 10.112, -12.077], [0.048, 4.288, -11.806], [-4.04, 4.289, -11.806], [6.024, 6.968, -10.122], [1.992, 6.98, -10.083], [-5.991, 6.98, -10.084], [-2.0, 6.971, -10.027], [4.009, 5.69, -10.065], [0.014, 11.381, -10.065], [0.006, 5.678, -9.916], [-4.007, 5.678, -9.915], [-2.002, 2.802, -8.073], [2.017, 2.828, -8.056], [2.0, 8.52, -8.055], [-2.003, 8.548, -8.033], [0.009, 10.1, -8.04], [4.01, 4.408, -8.04], [-4.003, 4.361, -7.962], [-0.0, 4.361, -7.962], [-4.012, 5.692, -6.018], [2.006, 6.986, -6.018], [-8.024, 5.692, -6.018], [-2.006, 6.986, -6.018], [0.0, 5.692, -6.018], [6.018, 6.986, -6.018], [4.012, 5.692, -6.018], [-6.018, 6.986, -6.018], [2.006, 8.538, -4.012], [-2.006, 8.538, -4.012], [-2.006, 2.846, -4.012], [2.006, 2.846, -4.012], [-4.012, 4.398, -4.012], [0.0, 10.09, -4.012], [0.0, 4.398, -4.012], [4.012, 4.398, -4.012], [-4.012, 5.692, -2.006], [2.006, 6.986, -2.006], [-8.024, 5.692, -2.006], [-2.006, 6.986, -2.006], [0.0, 5.692, -2.006], [6.018, 6.986, -2.006], [4.012, 5.692, -2.006], [-6.018, 6.986, -2.006], [2.006, 8.538, 0.0], [-2.006, 8.538, 0.0], [-2.006, 2.846, 0.0], [2.006, 2.846, 0.0], [-4.012, 4.398, 0.0], [0.0, 10.09, 0.0], [0.0, 4.398, 0.0], [4.012, 4.398, 0.0], [-4.012, 5.692, 2.006], [2.006, 6.986, 2.006], [-8.024, 5.692, 2.006], [-2.006, 6.986, 2.006], [0.0, 5.692, 2.006], [6.018, 6.986, 2.006], [4.012, 5.692, 2.006], [-6.018, 6.986, 2.006], [2.006, 8.538, 4.012], [-2.006, 8.538, 4.012], [-2.006, 2.846, 4.012], [2.006, 2.846, 4.012], [-4.012, 4.398, 4.012], [0.0, 10.09, 4.012], [0.0, 4.398, 4.012], [4.012, 4.398, 4.012], [-4.012, 5.692, 6.018], [2.006, 6.986, 6.018], [-8.024, 5.692, 6.018], [-2.006, 6.986, 6.018], [0.0, 5.692, 6.018], [6.018, 6.986, 6.018], [4.012, 5.692, 6.018], [-6.018, 6.986, 6.018], [0.016, 4.362, 7.983], [-4.034, 4.362, 7.983], [4.011, 4.39, 8.011], [-0.005, 10.083, 8.011], [-2.01, 8.526, 8.035], [-2.01, 2.835, 8.062], [2.016, 2.812, 8.062], [1.987, 8.505, 8.06], [-4.046, 5.637, 9.965], [0.023, 5.636, 9.965], [4.033, 5.722, 9.973], [-0.033, 11.414, 9.973], [-2.011, 6.878, 9.989], [2.007, 6.966, 10.109], [-6.029, 6.966, 10.111], [6.012, 7.017, 10.128], [4.064, 4.286, 11.838], [-0.068, 9.978, 11.838], [-4.003, 4.306, 11.911], [-0.022, 4.306, 11.912], [-2.014, 8.383, 12.004], [1.959, 8.498, 12.186], [2.036, 2.805, 12.19], [-2.015, 2.661, 12.363], [-3.855, 5.647, 13.811], [-0.174, 5.648, 13.811], [4.24, 5.075, 13.997], [-0.242, 10.769, 13.996], [-2.016, 7.166, 14.286], [1.281, 7.36, 14.446], [-5.31, 7.359, 14.449], [4.467, 7.338, 14.542], [-0.474, 1.647, 14.541], [-2.011, 9.983, 15.48], [1.284, 9.949, 15.555], [2.714, 4.254, 15.556], [-3.599, 4.215, 15.622], [-0.429, 4.216, 15.622], [-3.624, 8.2, 16.126], [-0.4, 8.201, 16.125], [2.816, 8.172, 16.19], [1.176, 2.48, 16.19], [-2.014, 2.487, 16.255], [6.01, 5.77, 17.118], [-6.826, 5.776, 17.123], [2.797, 5.775, 17.123], [-3.625, 5.791, 17.137], [-0.402, 5.791, 17.138], [-2.013, 8.428, 18.04], [1.167, 8.424, 18.055], [2.828, 2.732, 18.054], [4.394, 8.425, 18.122], [-0.4, 2.733, 18.123], [4.411, 4.577, 18.631], [-0.414, 10.27, 18.634], [-5.23, 4.583, 18.652], [1.202, 4.583, 18.653], [-2.013, 4.59, 18.666], [-2.013, 6.949, 19.636], [-5.218, 6.94, 19.641], [1.187, 6.941, 19.643], [4.402, 6.918, 19.668], [-0.404, 1.229, 19.672], [-2.013, 10.005, 20.534], [2.802, 4.315, 20.537], [1.196, 10.005, 20.538], [-3.619, 4.321, 20.543], [-0.407, 4.318, 20.547], [-2.017, 2.463, 21.126], [2.796, 8.155, 21.122], [1.204, 2.462, 21.13], [-3.616, 8.161, 21.114], [-0.413, 8.156, 21.126], [6.008, 5.799, 22.13], [2.802, 5.8, 22.13], [-6.826, 5.798, 22.132], [-3.619, 5.813, 22.124], [-0.409, 5.803, 22.137], [-2.023, 8.429, 23.021], [2.812, 2.735, 23.021], [1.202, 8.425, 23.016], [4.405, 8.419, 23.018], [-0.414, 2.733, 23.017], [-2.029, 4.579, 23.592], [-5.208, 4.578, 23.592], [1.201, 4.578, 23.601], [4.406, 4.584, 23.61], [-0.413, 10.271, 23.601], [-2.038, 6.951, 24.619], [-5.201, 6.95, 24.619], [1.201, 6.937, 24.607], [4.404, 6.937, 24.613], [-0.416, 1.246, 24.608], [-2.02, 9.999, 25.523], [2.809, 4.307, 25.522], [1.213, 9.991, 25.47], [-3.617, 4.307, 25.512], [-0.425, 4.3, 25.472], [-2.024, 2.455, 26.101], [2.809, 8.146, 26.101], [1.205, 2.479, 26.048], [-3.618, 8.137, 26.164], [-0.418, 8.171, 26.048]]}, "structure_relaxed_in_r2scan": {"lattice_angstrom": [[8.024, 5.692, 0.0], [-8.024, 5.692, 0.0], [-1.646, 2.869, 44.945]], "species": ["P", "P", "P", "P", "P", "P", "P", "P", "P", "P", "W", "W", "W", "W", "W", "P", "P", "P", "P", "P", "P", "Al", "Al", "P", "P", "P", "Al", "Al", "In", "In", "In", "In", "P", "P", "P", "P", "P", "P", "P", "P", "Al", "Al", "Al", "Al", "In", "In", "In", "In", "P", "P", "P", "P", "Al", "P", "Al", "P", "Al", "P", "Al", "P", "In", "In", "In", "In", "P", "P", "P", "P", "Al", "P", "Al", "P", "Al", "P", "Al", "P", "In", "In", "In", "In", "P", "P", "P", "P", "Al", "P", "Al", "P", "Al", "P", "Al", "P", "In", "In", "In", "In", "P", "P", "P", "P", "Al", "P", "Al", "P", "Al", "P", "Al", "P", "P", "P", "P", "P", "In", "In", "In", "In", "Al", "Al", "Al", "Al", "P", "P", "P", "P", "P", "P", "P", "P", "In", "In", "In", "In", "Al", "Al", "Al", "Al", "P", "P", "P", "P", "P", "P", "P", "P", "P", "P", "W", "W", "W", "W", "W", "P", "P", "P", "P", "P", "P", "P", "P", "P", "P", "W", "W", "W", "W", "W", "P", "P", "P", "P", "P", "P", "P", "P", "P", "P", "W", "W", "W", "W", "W", "P", "P", "P", "P", "P", "P", "P", "P", "P", "P", "W", "W", "W", "W", "W", "P", "P", "P", "P", "P", "P", "P", "P", "P", "P", "W", "W", "W", "W", "W"], "cartesian_positions_angstrom": [[2.879, 8.636, -17.971], [1.199, 2.94, -17.968], [-0.389, 8.653, -17.893], [-3.559, 8.662, -17.902], [-1.959, 2.872, -17.819], [2.842, 5.632, -16.994], [-6.777, 5.619, -16.998], [6.054, 5.58, -16.921], [-3.678, 5.631, -16.928], [-0.274, 5.635, -16.92], [1.315, 7.468, -16.568], [-5.258, 7.472, -16.578], [-1.986, 7.455, -16.467], [-0.307, 1.752, -16.319], [4.424, 7.454, -16.372], [1.547, 9.666, -15.544], [2.524, 3.978, -15.547], [0.252, 4.019, -15.43], [-4.208, 4.004, -15.445], [-1.993, 9.684, -15.402], [6.016, 7.215, -14.367], [-0.14, 11.029, -14.254], [4.131, 5.368, -14.232], [2.023, 6.905, -14.218], [-6.098, 6.947, -14.268], [-2.014, 6.844, -14.054], [0.013, 5.634, -13.704], [-4.047, 5.64, -13.742], [-2.024, 2.856, -12.165], [1.948, 8.485, -12.175], [2.045, 2.805, -12.179], [-2.006, 8.488, -12.071], [4.043, 4.387, -12.055], [-0.035, 10.086, -12.061], [0.028, 4.3, -11.806], [-4.072, 4.319, -11.829], [6.01, 6.984, -10.123], [1.99, 6.982, -10.085], [-6.008, 6.987, -10.093], [-2.008, 6.965, -10.024], [4.004, 5.687, -10.054], [-0.001, 11.386, -10.06], [0.002, 5.678, -9.911], [-4.021, 5.681, -9.92], [-2.009, 2.807, -8.07], [2.013, 2.827, -8.058], [1.996, 8.521, -8.057], [-2.006, 8.546, -8.035], [0.003, 10.098, -8.038], [4.006, 4.402, -8.034], [-4.012, 4.361, -7.965], [-0.004, 4.357, -7.959], [-4.012, 5.692, -6.018], [2.006, 6.986, -6.018], [-8.024, 5.692, -6.018], [-2.006, 6.986, -6.018], [0.0, 5.692, -6.018], [6.018, 6.986, -6.018], [4.012, 5.692, -6.018], [-6.018, 6.986, -6.018], [2.006, 8.538, -4.012], [-2.006, 8.538, -4.012], [-2.006, 2.846, -4.012], [2.006, 2.846, -4.012], [-4.012, 4.398, -4.012], [0.0, 10.09, -4.012], [0.0, 4.398, -4.012], [4.012, 4.398, -4.012], [-4.012, 5.692, -2.006], [2.006, 6.986, -2.006], [-8.024, 5.692, -2.006], [-2.006, 6.986, -2.006], [0.0, 5.692, -2.006], [6.018, 6.986, -2.006], [4.012, 5.692, -2.006], [-6.018, 6.986, -2.006], [2.006, 8.538, 0.0], [-2.006, 8.538, 0.0], [-2.006, 2.846, 0.0], [2.006, 2.846, 0.0], [-4.012, 4.398, 0.0], [0.0, 10.09, 0.0], [0.0, 4.398, 0.0], [4.012, 4.398, 0.0], [-4.012, 5.692, 2.006], [2.006, 6.986, 2.006], [-8.024, 5.692, 2.006], [-2.006, 6.986, 2.006], [0.0, 5.692, 2.006], [6.018, 6.986, 2.006], [4.012, 5.692, 2.006], [-6.018, 6.986, 2.006], [2.006, 8.538, 4.012], [-2.006, 8.538, 4.012], [-2.006, 2.846, 4.012], [2.006, 2.846, 4.012], [-4.012, 4.398, 4.012], [0.0, 10.09, 4.012], [0.0, 4.398, 4.012], [4.012, 4.398, 4.012], [-4.012, 5.692, 6.018], [2.006, 6.986, 6.018], [-8.024, 5.692, 6.018], [-2.006, 6.986, 6.018], [0.0, 5.692, 6.018], [6.018, 6.986, 6.018], [4.012, 5.692, 6.018], [-6.018, 6.986, 6.018], [0.015, 4.361, 7.984], [-4.03, 4.361, 7.985], [4.011, 4.389, 8.01], [-0.002, 10.081, 8.01], [-2.007, 8.53, 8.034], [-2.007, 2.832, 8.07], [2.017, 2.812, 8.064], [1.992, 8.504, 8.064], [-4.043, 5.64, 9.968], [0.027, 5.64, 9.967], [4.038, 5.722, 9.976], [-0.032, 11.414, 9.976], [-2.009, 6.882, 9.985], [2.012, 6.972, 10.116], [-6.029, 6.972, 10.116], [6.015, 7.024, 10.145], [4.066, 4.287, 11.843], [-0.061, 9.979, 11.843], [-3.993, 4.318, 11.929], [-0.025, 4.319, 11.928], [-2.01, 8.384, 11.995], [1.967, 8.506, 12.19], [2.038, 2.814, 12.189], [-2.008, 2.672, 12.386], [-3.867, 5.634, 13.835], [-0.156, 5.632, 13.835], [4.243, 5.028, 14.017], [-0.244, 10.72, 14.016], [-2.011, 7.161, 14.275], [1.306, 7.343, 14.439], [-5.331, 7.343, 14.439], [4.472, 7.313, 14.514], [-0.474, 1.62, 14.514], [-2.012, 9.97, 15.487], [1.317, 9.952, 15.543], [2.68, 4.261, 15.542], [-3.595, 4.222, 15.634], [-0.43, 4.221, 15.634], [-3.639, 8.192, 16.125], [-0.386, 8.192, 16.126], [2.83, 8.174, 16.181], [1.17, 2.481, 16.181], [-2.013, 2.493, 16.24], [6.011, 5.774, 17.1], [-6.824, 5.779, 17.115], [2.798, 5.779, 17.115], [-3.626, 5.807, 17.14], [-0.399, 5.806, 17.141], [-2.013, 8.434, 18.042], [1.173, 8.423, 18.052], [2.826, 2.733, 18.053], [4.401, 8.424, 18.112], [-0.402, 2.733, 18.113], [4.409, 4.575, 18.618], [-0.411, 10.266, 18.621], [-5.229, 4.587, 18.65], [1.204, 4.587, 18.654], [-2.013, 4.6, 18.661], [-2.013, 6.94, 19.618], [-5.221, 6.931, 19.624], [1.195, 6.931, 19.624], [4.407, 6.912, 19.644], [-0.408, 1.223, 19.647], [-2.014, 9.988, 20.533], [2.805, 4.299, 20.536], [1.195, 9.993, 20.533], [-3.62, 4.312, 20.541], [-0.406, 4.311, 20.545], [-2.014, 2.458, 21.116], [2.797, 8.151, 21.113], [1.203, 2.456, 21.124], [-3.616, 8.152, 21.112], [-0.411, 8.149, 21.12], [6.006, 5.796, 22.099], [2.804, 5.797, 22.1], [-6.822, 5.796, 22.103], [-3.618, 5.808, 22.102], [-0.41, 5.804, 22.11], [-2.022, 8.43, 23.016], [2.813, 2.736, 23.016], [1.201, 8.422, 23.006], [4.405, 8.423, 23.006], [-0.413, 2.728, 23.009], [-2.021, 4.575, 23.574], [-5.214, 4.577, 23.578], [1.199, 4.575, 23.577], [4.406, 4.577, 23.586], [-0.41, 10.269, 23.576], [-2.033, 6.948, 24.593], [-5.201, 6.946, 24.593], [1.209, 6.934, 24.578], [4.407, 6.936, 24.577], [-0.421, 1.238, 24.577], [-2.018, 10.02, 25.505], [2.808, 4.329, 25.503], [1.204, 10.001, 25.455], [-3.612, 4.308, 25.494], [-0.419, 4.307, 25.454], [-2.023, 2.472, 26.069], [2.812, 8.168, 26.065], [1.202, 2.492, 26.009], [-3.617, 8.151, 26.154], [-0.415, 8.183, 26.014]]}}], "run_times": ["structure search with the learned potential PET-MAD, 3 runs (105 to 211 atoms): 670 to 1,326 s each on 16 vCPUs (AMD EPYC).", "r²SCAN relaxation in our DFT code (211 atoms): 291 s on 16 vCPUs (AMD EPYC).", "r²SCAN single point in our DFT code (211 atoms): 532 s on 60 vCPUs (AMD EPYC)."]}